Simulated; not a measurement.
{"formula": "Zr4TiSiSb2", "space_group": "I4/mcm", "property": "plasma frequency and Fermi velocity", "method": {"name": "r²SCAN", "program": "The DFT code and BoltzTraP2 26.3.1", "known_error": "In our tests on 28 metals, its plasma frequencies missed the measured ones by 13% in the median and were mostly too high, most of all in the magnets Fe and FeSn, at 1.7 and 2.6 times the measured."}, "notes": ["BoltzTraP2 interpolated the bands from 457 irreducible k-points. The sums over the Fermi surface are at 300 K, without spin–orbit coupling. The plasma frequency is Drude's, unscreened. All electrons are taken to have one mean free path λ, which isn't calculated. Correlations that make electrons heavier are left out."], "structure": {"cell": {"a": 10.973, "c": 5.37}, "sites": [["Zr", "16k", 0.0781, 0.2089, 0], ["Ti", "4b", 0, 0.5, 0.25], ["Si", "4a", 0, 0, 0.25], ["Sb", "8h", 0.1564, 0.6564, 0]], "relaxed_in": "r²SCAN", "starting_structure": "a calculated one, made by putting other elements into a structure from the Materials Project or the Crystallography Open Database and relaxing it with the learned potential PET-OMat"}, "values": {"plasma_frequency_eV": 2.35, "rms_fermi_velocity_1e5_m_per_s": 2.49, "resistivity_times_mean_free_path_1e-16_ohm_m2": 24.6, "lowest_plasma_frequency_eV": 1.89, "highest_plasma_frequency_eV": 3.06, "resistivity_times_mean_free_path_along_best_axis_1e-16_ohm_m2": 15.4, "resistivity_times_mean_free_path_along_worst_axis_1e-16_ohm_m2": 35.0}, "ground_state": {"method": "r²SCAN", "program": "dft", "energy_above_hull_meV_per_atom": 0, "magnetic_order": "none"}, "notes_on_the_results": {"notes": ["The plasma frequency is 1.89 eV in the ab plane and 3.06 along c, with a root mean square of 2.35. On their own k-mesh, these sums have 0.68 states per eV and atom at the Fermi level.", "The resistivity times λ is 35.0 × 10⁻¹⁶ Ω m² in the ab plane and 15.4 along c, with a harmonic mean of 24.6."]}, "run_times": {"this_property": ["r²SCAN single point with band energies, 7 runs (16 atoms, 160 k-points): from 13 s (bands at 42 k-points) to 39 s (bands at 320 k-points) on 16 vCPUs (AMD EPYC), summing to 3.1 min.", "BoltzTraP2, band interpolation and Boltzmann transport, 4 runs (16 atoms): from 3 s (7 bands, 42 irreducible k-points) to 3 s (8 bands, 457 irreducible k-points) on 4 vCPUs (Intel Xeon), summing to 12 s.", "Together these used 50 vCPU-minutes."]}}